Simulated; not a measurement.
{"formula": "Nb2SbO7F", "space_group": "Cmmm", "property": "phonon spectrum", "method": {"name": "harmonic phonons by finite displacements in r²SCAN", "program": "Our DFT code for the forces and phonopy 4.13 for the interpolation, with our own scripts for the force constants and sums", "known_error": "In our tests of r²SCAN, 11 of 136 crystals with a measured structure had an imaginary mode, and in 7 crystals whose lowest mode was at 20i to 73i cm⁻¹, VASP's lay within 9 cm⁻¹ of it."}, "notes": ["The force constants are from frozen waves at 9 distinct wavevectors, on a superlattice that is at least 12 Å across.", "The LO–TO splitting is from Born charges and ε∞ found by perturbation theory in our DFT code with r²SCAN.", "The optical frequencies at Γ are without the shift of the longitudinal modes.", "The zone's boundary is listed only where a wave doubles the cell.", "The dispersion's lines are in the reciprocal axes of the conventional cell, and run from Γ up to the wave that doubles the primitive cell. A point with * is interpolated, which is least sure for the lowest branches, and can make a real mode imaginary. At ζ = 0 the longitudinal modes have their shift for that direction.", "A negative frequency is an imaginary one.", "Wavevectors q are in the reciprocal axes of the conventional cell. After ≡ comes the shortest equivalent one.", "The values leave out spin–orbit coupling.", "The remaining notes are on the crystal's structure and ground state.", "The gap in r²SCAN is typically 20 to 30% too narrow, by our tests."], "caution": "Some of these results are doubtful; see the notes after them.", "values": {"has_imaginary_modes": true, "most_imaginary_frequency_cm-1": -175, "most_imaginary_at": "Γ", "highest_frequency_cm-1": 986, "optical_frequencies_at_gamma_cm-1": [-175, -129, 119, 144, 181, 212, 214, 220, 223, 230, 241, 262, 285, 306, 307, 309, 320, 347, 370, 415, 449, 477, 502, 557, 569, 589, 674, 765, 827, 860], "highest_longitudinal_frequency_at_gamma_cm-1": 986, "frequencies_at_zone_boundary_cm-1": {"q = (1/2, 1/2, 0)": [-147, -137, 91, 104, 138, 149, 171, 180, 208, 209, 212, 216, 218, 248, 250, 251, 275, 301, 315, 318, 388, 388, 416, 430, 514, 536, 578, 586, 729, 730, 761, 805, 859], "q = (1, 0, 0) ≡ (0, 1, 0)": [-145, -137, 88, 117, 138, 164, 165, 165, 176, 180, 215, 217, 218, 226, 233, 278, 300, 314, 329, 330, 336, 392, 446, 446, 502, 527, 534, 563, 683, 687, 792, 836, 859], "q = (1, 0, 1/2) ≡ (0, 1, 1/2)": [-67, 119, 132, 140, 141, 178, 223, 236, 240, 251, 258, 266, 291, 322, 325, 336, 363, 406, 407, 412, 429, 446, 465, 508, 524, 537, 539, 631, 683, 770, 879, 910, 937], "q = (1/2, 1/2, 1/2)": [33, 76, 151, 155, 155, 177, 188, 223, 245, 258, 260, 269, 299, 305, 336, 342, 354, 369, 407, 410, 454, 460, 474, 479, 522, 527, 615, 633, 702, 753, 886, 912, 926], "q = (0, 0, 1/2)": [44, 63, 77, 99, 124, 162, 200, 251, 256, 268, 275, 276, 297, 325, 331, 355, 384, 385, 391, 396, 425, 459, 486, 488, 526, 550, 557, 667, 683, 709, 889, 902, 961]}, "dispersion_cm-1": {"(ζ, 0, 0)": {"ζ = 0": [-175, -129, 0, 0, 0, 123, 144, 212, 214, 220, 222, 230, 241, 247, 285, 306, 307, 309, 320, 322, 347, 370, 415, 449, 477, 518, 569, 589, 674, 757, 765, 827, 860], "ζ = 1/2*": [-148, -136, 85, 116, 122, 143, 176, 183, 206, 209, 209, 223, 223, 241, 248, 252, 268, 306, 309, 343, 371, 386, 419, 429, 526, 544, 549, 598, 719, 747, 757, 803, 859], "ζ = 1": [-145, -137, 88, 117, 138, 164, 165, 165, 176, 180, 215, 217, 218, 226, 233, 278, 300, 314, 329, 330, 336, 392, 446, 446, 502, 527, 534, 563, 683, 687, 792, 836, 859]}, "(0, ζ, 0)": {"ζ = 0": [-175, -129, 0, 0, 0, 119, 144, 181, 214, 219, 223, 230, 241, 262, 285, 287, 306, 307, 309, 320, 347, 370, 449, 477, 478, 502, 557, 569, 674, 693, 796, 827, 860], "ζ = 1/2*": [-161, -131, 57, 70, 128, 133, 139, 180, 199, 200, 216, 217, 231, 244, 263, 281, 297, 303, 312, 324, 364, 381, 448, 461, 489, 516, 545, 566, 679, 690, 793, 832, 859], "ζ = 1": [-145, -137, 88, 117, 138, 164, 165, 165, 176, 180, 215, 217, 218, 226, 233, 278, 300, 314, 329, 330, 336, 392, 446, 446, 502, 527, 534, 563, 683, 687, 792, 836, 859]}, "(0, 0, ζ)": {"ζ = 0": [-129, 0, 0, 0, 116, 119, 181, 212, 214, 220, 220, 223, 230, 262, 285, 306, 307, 309, 320, 347, 370, 387, 415, 477, 502, 557, 569, 589, 674, 765, 766, 827, 986], "ζ = 1/4": [53, 61, 92, 146, 156, 185, 202, 205, 211, 229, 255, 263, 276, 301, 301, 324, 331, 343, 360, 362, 407, 432, 469, 496, 518, 557, 559, 653, 671, 730, 823, 880, 974], "ζ = 1/2": [44, 63, 77, 99, 124, 162, 200, 251, 256, 268, 275, 276, 297, 325, 331, 355, 384, 385, 391, 396, 425, 459, 486, 488, 526, 550, 557, 667, 683, 709, 889, 902, 961]}}, "density_of_states": {"bin_width_cm-1": 50, "percent_of_modes": [0, 4, 7, 10, 12, 10, 9, 8, 5, 5, 6, 3, 3, 2, 3, 2, 1, 3, 3, 0], "percent_imaginary": 1.1}, "mean_frequency_cm-1": null, "zero_point_energy_meV_per_atom": null, "vibrational_entropy_J_per_K_mol_atoms": null, "isochoric_heat_capacity_J_per_K_mol_atoms": null}, "structure": {"cell": {"a": 6.45, "b": 10.726, "c": 3.817}, "sites": [["Nb", "4i", 0, 0.304, 0], ["Sb", "2a", 0, 0, 0], ["O", "2d", 0, 0, 0.5], ["O", "4j", 0, 0.3207, 0.5], ["O", "8p", 0.1871, 0.1481, 0], ["F", "2b", 0.5, 0, 0]], "relaxed_in": "r²SCAN", "starting_structure": "a calculated one, made by putting other elements into a structure from the Materials Project or the Crystallography Open Database and relaxing it with the learned potential PET-OMat"}, "ground_state": {"method": "r²SCAN", "program": "our DFT code", "energy_above_hull_meV_per_atom": 0, "magnetic_order": "none"}, "notes_on_the_results": {"notes": ["There are imaginary modes at 4 of the 9 wavevectors that were calculated. The lowest calculated mode is 175i cm⁻¹ at Γ. It has 50% of its kinetic energy on Nb and 37% on O, and moves the atoms mostly along c. O moves furthest. So the crystal would distort at 0 K, unless zero-point motion prevents it. Heat can make such a structure stable, which harmonic phonons can't show.", "The sums over the modes don't count as values, since they need every mode to be real. With every imaginary mode, which is 1.1% of all, taken as a real one of the same size, the sums over the zone give a mean frequency of 385 cm⁻¹, a zero-point energy of 71.6 meV per atom, and at 298 K an entropy of 18.2 and a heat capacity of 18.5 J/(K·mol of atoms)."]}, "run_times": {"this_property": ["Our DFT code, r²SCAN single point (11 atoms, 256 k-points): 11 s on 4 vCPUs (AMD EPYC).", "Our DFT code, r²SCAN single point, 74 runs: from 7 s (11 atoms, 256 k-points) to 66 s (44 atoms, 64 k-points) on 16 vCPUs (AMD EPYC), summing to 28 min.", "Our DFT code, r²SCAN DFPT permittivity and Born charges with their ground state (11 atoms, 120 k-points, further k-points of its own for the field's response): 11 s on 16 vCPUs (AMD EPYC).", "phonopy, phonon spectrum and thermal properties from given force constants (11 atoms): 3 s on 4 vCPUs (AMD EPYC).", "phonopy, phonon density of states from given force constants (11 atoms): 2 s on 4 vCPUs (AMD EPYC).", "phonopy, phonon dispersion from given force constants (11 atoms): 2 s on 4 vCPUs (AMD EPYC).", "Together these used 7.6 vCPU-hours."]}}